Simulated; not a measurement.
{"material": "Ba₀.₅Ca₀.₅TiO₃/SrSnO₃ on KTaO₃(001)", "family": "junctions of perovskite oxides", "design": {"substrate": "KTaO3", "face": "001", "first": "Ba0.5Ca0.5TiO3", "second": "SrSnO3"}, "junction": "Ba₀.₅Ca₀.₅TiO₃/SrSnO₃ on KTaO₃(001)", "structure": "perovskite", "substrate": "KTaO₃", "face": "(001)", "method": {"program": "dft", "version": "0.2.0 for most permittivities and relaxations of superlattices", "settings": "PAW at 520 eV. Each layer is relaxed in r²SCAN as a strained bulk crystal. Its band edges are those of a dielectric-dependent hybrid, which is PBE0 with its share of exact exchange set once to the inverse of the layer's electronic permittivity in r²SCAN. r²SCAN adds the shifts from a finer k-mesh and from spin–orbit coupling. The potentials at the atoms of an r²SCAN superlattice line up the two layers, whose middles are held while the interfaces relax, and the barriers are the mean of its two interfaces'."}, "check_against_measurements": {"summary": "The barrier for holes was compared with five measured junctions (Schafranek et al., 2011; Treske et al., 2015; Baniecki et al., 2017; Kim et al., 2019; Hoffmann et al., 2026), which are too few for a verdict. Two of the five are photoemission values that their authors think 0.3 and 0.4 eV too small, and two more junctions were left out since laboratories disagree. Its mean error was 0.58 eV in a value, more than the measured values' mean size of 0.34 eV, and 0.43 eV in a change between two junctions, which beats predicting no change (0.73 eV) only through one of the five. Two barriers calculated as 1.1 eV were measured as 0.16 and 0.30 eV, and one calculated as −0.54 eV as 0.15 eV. HSE06, which hadn't been chosen beforehand, did better on the same five, with 0.37 eV in a value and 0.16 eV in a change. The barrier for electrons did worse than predicting no change, with a mean error of 1.2 eV on six junctions, whose values were derived from valence offsets and gaps, or from tunnelling fits that their authors call underestimates (Kim et al., 2017 and 2019; Cho et al., 2021). Alloys and the gaps are unchecked.", "properties": {"barrier for holes": {"bar": "missed, with too few cases, an error in a change of 0.43 eV, against a bar of 0.35 and 0.73 for predicting no change, and an error in a value of 0.58 eV, against a bar of 0.17", "least_change_taken_as_resolved": "0.75 eV"}}, "failed": {"barrier for electrons": "an error in a change of 0.83 eV, against a bar of 0.13 and 0.27 for predicting no change"}}, "warnings": "An alloy is one small ordered cell, the interfaces are undoped, and the atoms don't vibrate. Whether a layer could be grown, or would relax its strain, separate or take another structure, is untested. Each bulk layer keeps a centre of inversion, so a ferroelectric is calculated unpolarised. The superlattice's free planes can polarise. In five junctions with a titanate, barring their moves in the plane changed the r²SCAN line-up by up to 0.05 eV. Relaxed in the DFT code's r²SCAN, eleven alloys' lattice constants lay from 0.1% below to 0.8% above the interpolated ones, so an alloy's strains can be out by that much. Two B cations in equal amounts are in rock-salt order, whose gap may be far from a random alloy's. The layers share an AO plane at one interface and a BO₂ plane at the other, and the barriers are the mean of the two. Those planes leave no charge even where the cations' valences differ, so any electron gas is left out.", "definitions": "The barrier for electrons is the second layer's conduction edge less the first's, and that for holes is the first's valence edge less the second's. Of the four methods, the last is the result, and the only one that the check against measurements speaks of. The substrate only sets the lattice in the plane. Strain is positive under tension, against a lattice that in an alloy is interpolated linearly between calculated ones.", "barriers_from_the_first_layer_into_the_second_eV": {"r²SCAN": {"electrons": 0.275, "holes": 0.335}, "HSE06": {"electrons": 0.001, "holes": 0.468}, "dielectric-dependent hybrid": {"electrons": 0.259, "holes": 0.959}, "that hybrid with spin–orbit coupling": {"electrons": 0.266, "holes": 0.961}}, "calculated_alignment": "straddling (type I)", "layers": [{"material": "Ba₀.₅Ca₀.₅TiO₃", "is_an_ordered_model_of_an_alloy": true, "strains_along_the_cell_vectors_in_the_plane_percent": [2.14, 2.14], "principal_strains_in_the_plane_percent": [2.14, 2.14], "strain_along_the_growth_percent": -0.88, "mean_bonds_A": {"Ti–O": 1.98}, "mean_B_O_B_angles_degrees": {"in the plane": 174.8, "across the plane": 170.1}, "electronic_permittivity_r2scan": 5.88, "share_of_exact_exchange": 0.17, "orbitals_of_the_edges_r2scan": {"valence": {"O 2p": 0.996}, "conduction": {"O 2p": 0.01, "Ti 3d": 0.988}}, "gap_eV": {"r²SCAN": 2.219, "HSE06": 3.289, "dielectric-dependent hybrid": 3.307, "that hybrid with spin–orbit coupling": 3.302}, "structure_before_relaxing_A": {"symbols": ["O", "O", "O", "O", "O", "O", "O", "O", "O", "O", "O", "O", "Ti", "Ti", "Ti", "Ti", "Ba", "Ca", "Ba", "Ca"], "cell": [[5.643, 0.0, 0.0], [0.0, 5.643, 0.0], [0.0, 0.0, 7.71456]], "positions": [[1.269675, 1.551825, -0.192877], [4.091175, 1.269675, 0.192877], [1.551825, 4.373325, -0.192877], [4.373325, 4.091175, 0.192877], [0.282131, 0.0, 1.92864], [2.539369, 2.8215, 1.92864], [1.269675, 1.551825, 4.050157], [4.091175, 1.269675, 3.664403], [1.551825, 4.373325, 4.050157], [4.373325, 4.091175, 3.664403], [-0.282131, 0.0, 5.78592], [3.103631, 2.8215, 5.78592], [0.0, 0.0, 0.0], [2.8215, 2.8215, 0.0], [0.0, 0.0, 3.85728], [2.8215, 2.8215, 3.85728], [2.8215, 0.0, 1.92864], [0.0, 2.8215, 1.92864], [2.8215, 0.0, 5.78592], [0.0, 2.8215, 5.78592]]}, "structure_after_relaxing_A": {"symbols": ["O", "O", "O", "O", "O", "O", "O", "O", "O", "O", "O", "O", "Ti", "Ti", "Ti", "Ti", "Ba", "Ca", "Ba", "Ca"], "cell": [[5.643, 0.0, 0.0], [0.0, 5.643, 0.0], [0.0, 0.0, 7.7444]], "positions": [[1.351425, 1.470098, 7.605551], [4.246635, 1.425174, 0.001778], [1.396365, 4.217826, 7.742622], [4.291575, 4.172902, 0.138848], [0.07957, 0.147076, 1.9361], [2.6714, 2.743814, 1.9361], [1.351425, 1.470098, 4.011048], [4.246635, 1.425174, 3.870422], [1.396365, 4.217826, 3.873977], [4.291575, 4.172902, 3.733352], [5.56343, -0.147076, 5.8083], [2.9716, 2.899186, 5.8083], [-0.0, -0.0, -0.0], [2.8215, 2.8215, -0.0], [-0.0, -0.0, 3.8722], [2.8215, 2.8215, 3.8722], [2.829641, -0.008319, 1.9361], [0.057801, 2.76349, 1.9361], [2.813359, 0.008319, 5.8083], [-0.057801, 2.87951, 5.8083]]}}, {"material": "SrSnO₃", "is_an_ordered_model_of_an_alloy": false, "strains_along_the_cell_vectors_in_the_plane_percent": [-1.4, -1.4], "principal_strains_in_the_plane_percent": [-1.4, -1.4], "strain_along_the_growth_percent": 1.14, "mean_bonds_A": {"Sn–O": 2.05}, "mean_B_O_B_angles_degrees": {"in the plane": 156.6, "across the plane": 160.6}, "electronic_permittivity_r2scan": 3.94, "share_of_exact_exchange": 0.254, "orbitals_of_the_edges_r2scan": {"valence": {"O 2p": 0.992, "Sr 4p": 0.005}, "conduction": {"O 2s": 0.244, "O 2p": 0.196, "Sn 5s": 0.459, "Sr 4s": 0.008, "Sr 5s": 0.093}}, "gap_eV": {"r²SCAN": 2.829, "HSE06": 3.758, "dielectric-dependent hybrid": 4.525, "that hybrid with spin–orbit coupling": 4.53}, "structure_before_relaxing_A": {"symbols": ["O", "O", "O", "O", "O", "O", "O", "O", "O", "O", "O", "O", "Sn", "Sn", "Sn", "Sn", "Sr", "Sr", "Sr", "Sr"], "cell": [[5.643, 0.0, 0.0], [0.0, 5.643, 0.0], [0.0, 0.0, 8.162655]], "positions": [[1.269675, 1.551825, -0.204055], [4.091175, 1.269675, 0.204055], [1.551825, 4.373325, -0.204055], [4.373325, 4.091175, 0.204055], [0.282166, 0.0, 2.040664], [2.539334, 2.8215, 2.040664], [1.269675, 1.551825, 4.285382], [4.091175, 1.269675, 3.877272], [1.551825, 4.373325, 4.285382], [4.373325, 4.091175, 3.877272], [-0.282166, 0.0, 6.121991], [3.103666, 2.8215, 6.121991], [0.0, 0.0, 0.0], [2.8215, 2.8215, 0.0], [0.0, 0.0, 4.081327], [2.8215, 2.8215, 4.081327], [2.8215, 0.0, 2.040664], [0.0, 2.8215, 2.040664], [2.8215, 0.0, 6.121991], [0.0, 2.8215, 6.121991]]}, "structure_after_relaxing_A": {"symbols": ["O", "O", "O", "O", "O", "O", "O", "O", "O", "O", "O", "O", "Sn", "Sn", "Sn", "Sn", "Sr", "Sr", "Sr", "Sr"], "cell": [[5.643, 0.0, 0.0], [0.0, 5.643, 0.0], [0.0, 0.0, 8.186192]], "positions": [[1.186741, 1.63343, 7.92044], [4.008241, 1.18807, 0.265752], [1.634759, 4.45493, 7.92044], [4.456259, 4.00957, 0.265752], [0.343443, 0.062796, 2.046548], [2.478057, 2.884296, 2.046548], [1.186741, 1.63343, 4.358848], [4.008241, 1.18807, 3.827344], [1.634759, 4.45493, 4.358848], [4.456259, 4.00957, 3.827344], [5.299557, -0.062796, 6.139644], [3.164943, 2.758704, 6.139644], [0.0, -0.0, 0.0], [2.8215, 2.8215, 0.0], [0.0, 0.0, 4.093096], [2.8215, 2.8215, 4.093096], [2.849988, -0.152127, 2.046548], [-0.028488, 2.669373, 2.046548], [2.793012, 0.152127, 6.139644], [0.028488, 2.973627, 6.139644]]}}], "superlattice": {"thicknesses_A": {"Ba₀.₅Ca₀.₅TiO₃": 21.3, "SrSnO₃": 26.6}, "atoms_held": [1, 3, 6, 8, 11, 14, 17, 20, 23, 26, 29, 31, 34, 36, 39, 42, 45, 48, 51, 53, 56, 59, 63, 66, 70, 73, 76, 79, 82, 85, 89, 92, 95, 98, 102, 105, 108, 111, 115, 118], "structure_before_relaxing_A": {"symbols": ["O", "O", "O", "O", "O", "O", "O", "O", "O", "O", "O", "O", "O", "O", "O", "O", "O", "O", "O", "O", "O", "O", "O", "O", "O", "O", "O", "O", "O", "O", "O", "O", "O", "Ti", "Ti", "Ti", "Ti", "Ti", "Ti", "Ti", "Ti", "Ti", "Ti", "Ti", "Ba", "Ba", "Ba", "Ca", "Ca", "Ca", "Ba", "Ba", "Ca", "Ca", "Ca", "O", "O", "O", "O", "O", "O", "O", "O", "O", "O", "O", "O", "O", "O", "O", "O", "O", "O", "O", "O", "O", "O", "O", "O", "O", "O", "O", "O", "O", "O", "O", "O", "O", "O", "O", "O", "O", "O", "O", "Sn", "Sn", "Sn", "Sn", "Sn", "Sn", "Sn", "Sn", "Sn", "Sn", "Sn", "Sn", "Sn", "Sr", "Sr", "Sr", "Sr", "Sr", "Sr", "Sr", "Sr", "Sr", "Sr", "Sr", "Sr", "Sr"], "cell": [[5.643, 0.0, 0.0], [0.0, 5.643, 0.0], [0.0, 0.0, 47.902224]], "positions": [[1.351425, 1.470098, 47.763375], [1.351425, 1.470098, 7.605551], [1.351425, 1.470098, 15.349951], [4.246635, 1.425174, 7.746178], [4.246635, 1.425174, 15.490578], [1.396365, 4.217826, 47.900446], [1.396365, 4.217826, 7.742622], [1.396365, 4.217826, 15.487022], [4.291575, 4.172902, 7.883248], [4.291575, 4.172902, 15.627648], [0.07957, 0.147076, 1.9361], [0.07957, 0.147076, 9.6805], [0.07957, 0.147076, 17.4249], [2.6714, 2.743814, 1.9361], [2.6714, 2.743814, 9.6805], [2.6714, 2.743814, 17.4249], [1.351425, 1.470098, 4.011048], [1.351425, 1.470098, 11.755448], [1.351425, 1.470098, 19.499848], [4.246635, 1.425174, 3.870422], [4.246635, 1.425174, 11.614822], [4.246635, 1.425174, 19.359222], [1.396365, 4.217826, 3.873977], [1.396365, 4.217826, 11.618377], [1.396365, 4.217826, 19.362777], [4.291575, 4.172902, 3.733352], [4.291575, 4.172902, 11.477752], [4.291575, 4.172902, 19.222152], [5.56343, 5.495924, 5.8083], [5.56343, 5.495924, 13.5527], [2.9716, 2.899186, 5.8083], [2.9716, 2.899186, 13.5527], [2.9716, 2.899186, 21.2971], [-0.0, -0.0, 0.0], [-0.0, -0.0, 7.7444], [-0.0, -0.0, 15.4888], [2.8215, 2.8215, 7.7444], [2.8215, 2.8215, 15.4888], [-0.0, -0.0, 3.8722], [-0.0, -0.0, 11.6166], [-0.0, -0.0, 19.361], [2.8215, 2.8215, 3.8722], [2.8215, 2.8215, 11.6166], [2.8215, 2.8215, 19.361], [2.829641, 5.634681, 1.9361], [2.829641, 5.634681, 9.6805], [2.829641, 5.634681, 17.4249], [0.057801, 2.76349, 1.9361], [0.057801, 2.76349, 9.6805], [0.057801, 2.76349, 17.4249], [2.813359, 0.008319, 5.8083], [2.813359, 0.008319, 13.5527], [5.585199, 2.87951, 5.8083], [5.585199, 2.87951, 13.5527], [5.585199, 2.87951, 21.2971], [1.186741, 1.63343, 23.077896], [1.186741, 1.63343, 31.264088], [1.186741, 1.63343, 39.45028], [4.008241, 1.18807, 23.6094], [4.008241, 1.18807, 31.795592], [4.008241, 1.18807, 39.981784], [4.008241, 1.18807, 0.265752], [1.634759, 4.45493, 23.077896], [1.634759, 4.45493, 31.264088], [1.634759, 4.45493, 39.45028], [4.456259, 4.00957, 23.6094], [4.456259, 4.00957, 31.795592], [4.456259, 4.00957, 39.981784], [4.456259, 4.00957, 0.265752], [0.343443, 0.062796, 25.390196], [0.343443, 0.062796, 33.576388], [0.343443, 0.062796, 41.76258], [2.478057, 2.884296, 25.390196], [2.478057, 2.884296, 33.576388], [2.478057, 2.884296, 41.76258], [1.186741, 1.63343, 27.702496], [1.186741, 1.63343, 35.888688], [1.186741, 1.63343, 44.07488], [4.008241, 1.18807, 27.170992], [4.008241, 1.18807, 35.357184], [4.008241, 1.18807, 43.543376], [1.634759, 4.45493, 27.702496], [1.634759, 4.45493, 35.888688], [1.634759, 4.45493, 44.07488], [4.456259, 4.00957, 27.170992], [4.456259, 4.00957, 35.357184], [4.456259, 4.00957, 43.543376], [5.299557, 5.580204, 21.2971], [5.299557, 5.580204, 29.483292], [5.299557, 5.580204, 37.669484], [5.299557, 5.580204, 45.855676], [3.164943, 2.758704, 29.483292], [3.164943, 2.758704, 37.669484], [3.164943, 2.758704, 45.855676], [-0.0, -0.0, 23.343648], [-0.0, -0.0, 31.52984], [-0.0, -0.0, 39.716032], [2.8215, 2.8215, 23.343648], [2.8215, 2.8215, 31.52984], [2.8215, 2.8215, 39.716032], [2.8215, 2.8215, 0.0], [-0.0, -0.0, 27.436744], [-0.0, -0.0, 35.622936], [-0.0, -0.0, 43.809128], [2.8215, 2.8215, 27.436744], [2.8215, 2.8215, 35.622936], [2.8215, 2.8215, 43.809128], [2.849988, 5.490873, 25.390196], [2.849988, 5.490873, 33.576388], [2.849988, 5.490873, 41.76258], [5.614512, 2.669373, 25.390196], [5.614512, 2.669373, 33.576388], [5.614512, 2.669373, 41.76258], [2.793012, 0.152127, 21.2971], [2.793012, 0.152127, 29.483292], [2.793012, 0.152127, 37.669484], [2.793012, 0.152127, 45.855676], [0.028488, 2.973627, 29.483292], [0.028488, 2.973627, 37.669484], [0.028488, 2.973627, 45.855676]]}, "structure_after_relaxing_A": {"symbols": ["O", "O", "O", "O", "O", "O", "O", "O", "O", "O", "O", "O", "O", "O", "O", "O", "O", "O", "O", "O", "O", "O", "O", "O", "O", "O", "O", "O", "O", "O", "O", "O", "O", "Ti", "Ti", "Ti", "Ti", "Ti", "Ti", "Ti", "Ti", "Ti", "Ti", "Ti", "Ba", "Ba", "Ba", "Ca", "Ca", "Ca", "Ba", "Ba", "Ca", "Ca", "Ca", "O", "O", "O", "O", "O", "O", "O", "O", "O", "O", "O", "O", "O", "O", "O", "O", "O", "O", "O", "O", "O", "O", "O", "O", "O", "O", "O", "O", "O", "O", "O", "O", "O", "O", "O", "O", "O", "O", "O", "Sn", "Sn", "Sn", "Sn", "Sn", "Sn", "Sn", "Sn", "Sn", "Sn", "Sn", "Sn", "Sn", "Sr", "Sr", "Sr", "Sr", "Sr", "Sr", "Sr", "Sr", "Sr", "Sr", "Sr", "Sr", "Sr"], "cell": [[5.643, 0.0, 0.0], [0.0, 5.643, 0.0], [0.0, 0.0, 47.902224]], "positions": [[1.306667, 1.466187, 47.629497], [1.351425, 1.470098, 7.605551], [1.34199, 1.531883, 15.324791], [4.246635, 1.425174, 7.746178], [4.219463, 1.470797, 15.538644], [1.529795, 4.385603, 47.67162], [1.396365, 4.217826, 7.742622], [1.388475, 4.263572, 15.48371], [4.291575, 4.172902, 7.883248], [4.309836, 4.204991, 15.656225], [0.120646, 0.165324, 1.925733], [0.07957, 0.147076, 9.6805], [0.139286, 0.171175, 17.434844], [2.502088, 2.752309, 1.963391], [2.6714, 2.743814, 9.6805], [2.573399, 2.746518, 17.446193], [1.266402, 1.468259, 4.053062], [1.351425, 1.470098, 11.755448], [1.289537, 1.475527, 19.628326], [4.173127, 1.432899, 3.822734], [4.246635, 1.425174, 11.614822], [4.184569, 1.277159, 19.332439], [1.32681, 4.238976, 3.893299], [1.396365, 4.217826, 11.618377], [1.58506, 4.275356, 19.556017], [4.230994, 4.15293, 3.708737], [4.291575, 4.172902, 11.477752], [4.421395, 4.003272, 19.102015], [5.541391, 5.480976, 5.820951], [5.56343, 5.495924, 13.5527], [2.847036, 2.902574, 5.801626], [2.9716, 2.899186, 13.5527], [3.230009, 2.839296, 21.296622], [0.004203, 0.021419, -0.085595], [0.0, 0.0, 7.7444], [0.002708, -0.114872, 15.515406], [2.8215, 2.8215, 7.7444], [2.79879, 2.727531, 15.505075], [0.101512, 0.018605, 3.849439], [0.0, 0.0, 11.6166], [-0.000509, 0.144871, 19.41579], [2.938728, 2.826926, 3.868204], [2.8215, 2.8215, 11.6166], [2.903518, 2.949262, 19.400071], [2.847936, 5.621045, 1.902414], [2.829641, 5.634681, 9.6805], [2.833061, 5.622285, 17.45175], [0.100523, 2.771429, 2.09189], [0.057801, 2.76349, 9.6805], [0.055403, 2.71346, 17.316978], [2.848213, 0.016382, 5.808658], [2.813359, 0.008319, 13.5527], [5.824758, 2.932471, 5.869279], [5.585199, 2.87951, 13.5527], [5.6682, 3.025309, 21.15796], [1.123417, 1.697123, 22.920788], [1.186741, 1.63343, 31.264088], [1.186322, 1.631885, 39.442727], [3.967217, 1.157639, 23.540993], [4.008241, 1.18807, 31.795592], [4.005318, 1.181271, 39.974379], [4.186425, 1.259639, -0.012714], [1.667309, 4.495517, 23.117127], [1.634759, 4.45493, 31.264088], [1.637557, 4.453862, 39.459975], [4.454759, 4.014632, 23.634094], [4.456259, 4.00957, 31.795592], [4.458961, 4.004119, 39.984634], [4.488149, 4.062026, 0.243697], [0.34983, 0.117049, 25.366779], [0.343443, 0.062796, 33.576388], [0.334158, 0.078503, 41.763209], [2.470287, 2.837027, 25.369945], [2.478057, 2.884296, 33.576388], [2.484256, 2.852877, 41.757897], [1.189824, 1.632687, 27.714403], [1.186741, 1.63343, 35.888688], [1.180098, 1.627666, 44.098473], [4.009478, 1.187812, 27.170228], [4.008241, 1.18807, 35.357184], [3.996307, 1.164132, 43.597355], [1.63664, 4.4559, 27.669679], [1.634759, 4.45493, 35.888688], [1.648396, 4.461007, 44.023188], [4.453568, 4.015826, 27.14029], [4.456259, 4.00957, 35.357184], [4.458107, 3.998748, 43.533866], [5.35778, 5.408377, 21.283115], [5.303016, 5.571921, 29.475746], [5.299557, 5.580204, 37.669484], [5.372199, 5.527727, 45.883107], [3.164016, 2.769417, 29.476171], [3.164943, 2.758704, 37.669484], [3.139691, 2.848038, 45.826933], [0.003331, 0.003342, 23.321303], [0.0, 0.0, 31.52984], [8.9e-05, -0.001147, 39.717106], [2.813552, 2.827519, 23.321657], [2.8215, 2.8215, 31.52984], [2.823249, 2.816741, 39.71318], [2.857142, 2.834932, -0.055691], [0.003182, 0.005778, 27.423213], [0.0, 0.0, 35.622936], [0.003308, -0.016691, 43.814366], [2.821509, 2.81706, 27.424143], [2.8215, 2.8215, 35.622936], [2.815909, 2.813687, 43.797269], [2.864968, 5.476781, 25.376305], [2.849988, 5.490873, 33.576388], [2.851947, 5.487106, 41.767813], [5.612478, 2.676551, 25.363957], [5.614512, 2.669373, 33.576388], [5.618792, 2.665844, 41.766173], [2.811437, 0.153527, 21.314085], [2.791428, 0.149649, 29.474255], [2.793012, 0.152127, 37.669484], [2.801701, 0.107668, 45.847039], [0.02802, 2.974688, 29.481045], [0.028488, 2.973627, 37.669484], [0.025789, 2.923088, 45.931664]]}}, "run_times": ["r²SCAN relaxation of a strained layer in the DFT code, 4 runs (20 atoms): 29 to 111 s each on 16 vCPUs (AMD EPYC, Intel Xeon).", "r²SCAN bands and permittivity of a strained layer in the DFT code, 2 runs (20 atoms): 100 to 141 s each on 16 vCPUs (Intel Xeon).", "r²SCAN, HSE06, dielectric-dependent hybrid and spin–orbit levels of a strained layer in the DFT code, 2 runs (20 atoms): 91 to 248 s each on 16 vCPUs (AMD EPYC, Intel Xeon).", "r²SCAN relaxation of the superlattice (120 atoms): 260 s on 16 vCPUs (Intel Xeon)."]}